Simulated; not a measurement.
{"formula": "CaCuSn3", "space_group": "Cmmm", "property": "relaxed structure and formation energy", "method": {"name": "r²SCAN", "program": "dft", "known_error": "On alloys and other crystals with few anions or none in our tests, it missed measured formation enthalpies by 0.05 eV per atom and volumes by 1.5% on average. Its competing phases and elements may have used any of our builds. Put on one zero, their energies agreed within 0.13 meV per atom in nine of ten, but about one magnetic run in fifty ended in another state."}, "notes": ["A learned potential took the relaxation's first steps, and DFT finished it. No distortion of lower symmetry was looked for, except any that an order of spins or orbitals brings, so the crystal may be unstable against one.", "The values with spin–orbit coupling rest on a further run, with no atom moved. All the others leave it out.", "The hull is built from a list of measured and predicted phases of these elements, in the same method. Most of those were relaxed by a learned potential and then loosely by DFT, which in a few left the potential's cell as it was.", "In our tests the cohesive energies of 22 transition metals missed by 0.4 eV per atom on average, and a compound carries its elements' errors in proportion.", "The states at the Fermi level are averaged over about 0.1 eV.", "A label such as Sn1 counts that element's sites, in the structure's order.", "The formation energy is relative to fcc Ca, fcc Cu and grey Sn.", "Our list of phases has no other structure of this formula, so none was compared.", "r²SCAN puts grey tin, the reference for Sn, about 0.1 eV per atom too far below white tin, the metal (against the real difference in Mehl et al., arXiv:2010.07168). So a metal's formation energy can be about 0.1 eV too high for each Sn atom, as our fit to measured intermetallics also finds, with a wide scatter. That changes its energy above the hull only where elemental Sn is a competing phase."], "values": {"formation_energy_eV_per_atom": -0.305, "energy_above_hull_meV_per_atom": 29, "cohesive_energy_eV_per_atom": 3.46, "band_gap_eV": 0.0, "states_at_fermi_level_per_eV_per_atom": 0.3, "unenhanced_sommerfeld_coefficient_mJ_per_K2_per_mol_of_atoms": 0.7, "density_g_per_cm3": 6.11, "volume_Å3_per_atom": 24.98, "magnetic_order": "none", "formation_energy_with_spin_orbit_eV_per_atom": -0.304, "band_gap_with_spin_orbit_eV": 0.0, "states_at_fermi_level_with_spin_orbit_per_eV_per_atom": 0.3, "dimensions_of_bonding": 3, "is_polar": false, "nearest_neighbours_Å": {"Cu–Sn": 2.5, "Ca–Sn": 3.41}, "neighbours": {"Ca": "10 Sn (4 at 3.41, 4 at 3.50 and 2 at 3.58 Å) and 4 Cu at 3.50 Å", "Cu": "5 Sn (1 at 2.50, 2 at 2.60 and 2 at 2.61 Å) and 4 Ca at 3.50 Å", "Sn1": "2 Cu at 2.61 Å, 5 Sn (1 at 2.85 and 4 at 3.22 Å) and 2 Ca at 3.50 Å", "Sn2": "2 Cu at 2.60 Å (122° apart), 5 Sn (1 at 2.87 and 4 at 3.22 Å) and 2 Ca at 3.50 Å", "Sn3": "1 Cu at 2.50 Å, 2 Sn at 2.81 Å and 6 Ca (4 at 3.41 and 2 at 3.58 Å)"}, "lowest_mixture_of_other_formulas": [{"formula": "CaCu2Sn2", "space_group": "C2/m", "share_of_atoms": 0.5, "formation_energy_eV_per_atom": -0.338, "structure_is_from": "the Materials Project"}, {"formula": "CaSn2", "space_group": "R-3m", "share_of_atoms": 0.3, "formation_energy_eV_per_atom": -0.548, "structure_is_by_analogy": true}, {"formula": "Sn", "share_of_atoms": 0.2}], "energy_above_that_mixture_meV_per_atom": 29}, "structure": {"cell": {"a": 4.545, "b": 24.104, "c": 4.56}, "sites": [["Ca", "4i", 0, 0.1696, 0], ["Cu", "4j", 0, 0.3879, 0.5], ["Sn", "4i", 0, 0.4408, 0], ["Sn", "4j", 0, 0.0595, 0.5], ["Sn", "4j", 0, 0.2841, 0.5]], "relaxed_in": "r²SCAN", "before_relaxation": {"source": "a calculated one from the Alexandria database", "space_group": "Cmmm", "cell": {"a": 4.607, "b": 24.413, "c": 4.575}, "sites": [["Ca", "4i", 0, 0.1695, 0], ["Cu", "4j", 0, 0.3869, 0.5], ["Sn", "4i", 0, 0.4406, 0], ["Sn", "4j", 0, 0.0596, 0.5], ["Sn", "4j", 0, 0.2837, 0.5]]}}, "notes_on_the_results": {"notes": ["The relaxed crystal is itself among the listed phases, one from Alexandria.", "No moments survive from a start with parallel spins."]}, "run_times": {"relaxation_and_ground_state": ["The learned potential PET-MAD, first guess at the structure, which DFT may not use (10 atoms): 8 s on 4 vCPUs (AMD EPYC).", "r²SCAN single point, 4 runs (10 atoms): from 8 s (40 k-points, spin-polarised) to 58 s (432 k-points) on 4 vCPUs, summing to 93 s.", "r²SCAN relaxation (10 atoms, 160 k-points, 5 steps): 28 s on 4 vCPUs (Intel Xeon 6975P-C).", "r²SCAN single point with band energies (10 atoms, 243 k-points, bands at 152 k-points): 79 s on 4 vCPUs (AMD EPYC 7R43).", "r²SCAN single point with density of states (10 atoms, 100 k-points, 800-point k-mesh for the density of states): 26 s on 4 vCPUs (AMD EPYC 9R45).", "r²SCAN+SOC single point with density of states (10 atoms, 100 k-points, 800-point k-mesh for the density of states): 1.7 min on 4 vCPUs (Intel Xeon 6975P-C).", "Together these used 22 vCPU-minutes."]}}